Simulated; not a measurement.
{"formula": "Cs2NaVO4", "space_group": "P2_1/m", "property": "Seebeck coefficient against doping and temperature", "of": {"carriers": "electrons"}, "method": {"name": "Boltzmann equation at a constant relaxation time, on HSE06's bands with spin–orbit coupling, as our own script fitted them to its levels and r²SCAN's", "program": "The DFT code and BoltzTraP2 26.3.1", "known_error": "In our only tests with gaps over 1 eV in r²SCAN, on three oxides and TiCoSb, whose gaps reach 2.2 eV, it fell short of all 14 measured coefficients, typically by a third. Our checks add no k-points between the lines that a note describes, so a value can occasionally be off by several times what they show, above all where many bands cross near an edge, as in a supercell."}, "notes": ["Each mass is that of one parabolic band with as many electrons and the same conductivity or Seebeck coefficient.", "The values without an axis are for grains of all orientations side by side. In so low a symmetry the axes are the conductivity's principal ones, which are found anew at each doping and temperature.", "While one sign of carrier conducts, the coefficient depends on how the relaxation time changes with energy, and not on its length. The second set of values has scattering in proportion to the density of states, which in doped crystals missed measurements by more, nearly always falling short, and sometimes had the wrong sign.", "Doping only moves the Fermi level in the static crystal's bands, which is crude at 10²¹ per cm³. Phonon drag and polarons are left out, and whether the crystal can be so doped or so heated isn't calculated.", "The remaining notes are on the crystal's structure and ground state.", "In a chromate or an alkali metal's vanadate, the gap in r²SCAN can be too wide, as four were by 15 to 23% in our tests."], "caution": "Some of these results are doubtful; see the notes after them.", "values": {"net_doping_per_cm3": [1e+18, 1e+19, 1e+20, 1e+21], "seebeck_coefficient_microvolt_per_K": {"300 K": [-663, -465, -270, -100], "600 K": [-746, -548, -350, -159], "900 K": [-788, -589, -391, -194]}, "seebeck_coefficient_with_scattering_by_density_of_states_microvolt_per_K": {"300 K": [-606, -408, -214, -43], "600 K": [-690, -492, -294, -102], "900 K": [-739, -541, -342, -146]}, "seebeck_coefficient_by_axis_microvolt_per_K": {"best conducting": {"300 K": [-662, -464, -269, -99], "600 K": [-746, -547, -350, -160], "900 K": [-787, -589, -390, -194]}, "second": {"300 K": [-661, -462, -268, -96], "600 K": [-743, -544, -347, -156], "900 K": [-786, -588, -389, -193]}, "third": {"300 K": [-668, -470, -275, -104], "600 K": [-750, -552, -354, -162], "900 K": [-790, -592, -393, -196]}}, "conductivity_over_relaxation_time_1e18_per_ohm_m_s": {"300 K": [0.01, 0.1, 0.99, 8.0], "600 K": [0.0064, 0.064, 0.63, 5.3], "900 K": [0.0041, 0.041, 0.4, 3.5]}, "conductivity_over_relaxation_time_by_axis_1e18_per_ohm_m_s": {"best conducting": {"300 K": [0.013, 0.13, 1.2, 10], "600 K": [0.008, 0.08, 0.78, 6.6], "900 K": [0.0051, 0.051, 0.5, 4.4]}, "second": {"300 K": [0.01, 0.1, 0.98, 7.8], "600 K": [0.0062, 0.062, 0.61, 5.0], "900 K": [0.0039, 0.039, 0.38, 3.4]}, "third": {"300 K": [0.0076, 0.076, 0.75, 6.3], "600 K": [0.005, 0.05, 0.49, 4.2], "900 K": [0.0033, 0.033, 0.32, 2.8]}}, "fermi_level_above_the_conduction_band_bottom_eV": {"300 K": [-0.14, -0.08, -0.01, 0.07], "600 K": [-0.34, -0.22, -0.1, 0.03], "900 K": [-0.58, -0.4, -0.22, -0.03]}, "conductivity_mass_in_electron_masses": {"300 K": [2.8, 2.8, 2.8, 3.5], "600 K": [4.4, 4.4, 4.5, 5.4], "900 K": [6.9, 6.9, 7.0, 8.0]}, "seebeck_mass_in_electron_masses": {"300 K": [3.7, 3.7, 3.7, 3.6], "600 K": [3.5, 3.5, 3.5, 3.3], "900 K": [3.2, 3.2, 3.2, 3.0]}, "highest_power_factor_over_relaxation_time_1e10_W_per_m_K2_s": {"300 K": 9.7, "600 K": 14, "900 K": 13}, "doping_at_that_power_factor_per_cm3": {"300 K": 4e+20, "600 K": 7e+20, "900 K": 1e+21}, "seebeck_coefficient_at_that_power_factor_microvolt_per_K": {"300 K": -159, "600 K": -187, "900 K": -194}, "gap_of_these_bands_eV": 5.58}, "structure": {"cell": {"a": 6.054, "b": 6.164, "c": 8.32, "beta": 92.99}, "sites": [["Cs", "2e", 0.1545, 0.25, 0.1829], ["Cs", "2e", 0.6996, 0.25, 0.4883], ["Na", "2e", 0.6291, 0.25, 0.9743], ["V", "2e", 0.2063, 0.25, 0.7594], ["O", "2e", 0.1987, 0.25, 0.5538], ["O", "2e", 0.9403, 0.25, 0.8229], ["O", "4f", 0.3462, 0.0251, 0.8328]], "relaxed_in": "r²SCAN", "starting_structure": "a measured one from the Crystallography Open Database"}, "ground_state": {"method": "r²SCAN", "program": "dft", "energy_above_hull_meV_per_atom": 0, "magnetic_order": "none"}, "notes_on_the_results": {"notes": ["The bands are r²SCAN's, corrected by a fit to HSE06's own levels at 36 k-points. Near the edges the fit misses a point that is left out of it by about 2 meV, on average.", "The bands have a gap of 5.58 eV, against a gap of 4.38 eV in r²SCAN with spin–orbit coupling.", "Within 0.3 eV of their bottom, the conduction bands have minima at the zone-boundary point k = (0.5, 0.5, 0) (one valley, shared by 2 bands) and at the zone-boundary point k = (0.5, 0, 0) (one valley, 0.23 eV higher). Here k is in the reciprocal axes of the conventional cell. Valleys with a barrier of under 15 meV between them count as one. Where two bands cross, the interpolation can make the crossing look like a valley.", "The sums count the calculated bands' states within 1.2 eV of the band edges, with BoltzTraP2's limit on the Fermi function's argument (fd._FD_XMAX) set to 60. For the second set, our script finds the mean squared velocity at each energy in bins of 0.005 meV, on up to eight randomly shifted k-meshes.", "BoltzTraP2 interpolated the bands from 866 k-points that symmetry leaves distinct, and misses further points near the edges by about 1 meV. The crystal's lattice planes lie up to 8.3 Å apart, so each k-point near a band edge was put on a line of 16 across the zone, at right angles to those planes. As a check, the sums were repeated with lines of half as many, and with a Fourier series that is smoother from one line to the next, each time with other random shifts. That changes the given tables of Seebeck coefficients and conductivities by 1% or less, with a coefficient's size taken as at least 86 μV/K and at most 500.", "The highest power factor is sought among the dopings of 10¹⁷ to 10²¹ per cm³ that give the coefficient the carriers' own sign, and leave the Fermi level within 0.5 eV of the gap. At 900 K it is still rising at one of those limits."]}, "run_times": {"this_property": ["r²SCAN+SOC single point with band energies, 4 runs (16 atoms, 36 k-points): from 10 s (bands at 6 k-points) to 42 s (bands at 106 k-points) on 16 vCPUs (AMD EPYC), summing to 93 s.", "Gaussian-process model of a hybrid's correction to the bands, 3 runs: 2 s each on 4 vCPUs (AMD EPYC), summing to 6 s.", "HSE06+SOC single point with band energies, 2 runs (16 atoms, 12 k-points, light settings): 90 s (bands at 12 k-points) and 2.0 min (bands at 18 k-points) on 16 vCPUs.", "r²SCAN+SOC single point with band energies, 7 runs (16 atoms, 36 k-points): from 34 s to 2.7 min (both of those: bands at 106 k-points) on 16 vCPUs (Intel Xeon), summing to 13 min.", "BoltzTraP2, band interpolation and Boltzmann transport, 3 runs (16 atoms, 18 bands): from 28 s (442 irreducible k-points) to 43 s (866 irreducible k-points) on 4 vCPUs (AMD EPYC), summing to 1.7 min.", "BoltzTraP2, band interpolation and search for valleys (16 atoms, 18 bands, 132 irreducible k-points): 3 s on 4 vCPUs (AMD EPYC).", "Together these used 4.9 vCPU-hours."]}}